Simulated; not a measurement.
{"formula": "Sc2Fe2Si2C", "space_group": "C2/m", "property": "magnetic ground state among collinear orders", "method": {"name": "r²SCAN", "program": "dft", "known_error": "On metals of V to Ni other than oxides and halides in our tests, it told rightly whether a magnet has a net moment or is an antiferromagnet in 82 of 96, made strong magnets' net moments 14% too large on average, and gave moments to 13 of 22 that have no magnetic order. Its competing phases and elements may have used any of our builds. Put on one zero, their energies agreed within 0.13 meV per atom in nine of ten, but about one magnetic run in fifty ended in another state."}, "notes": ["The moments are spins alone, and a site's is that within a sphere whose radius is about 0.4 of its atom's shortest bond.", "Plain r²SCAN's moments in the antiferromagnetic metals that we tested were about right where the measured ones are large, but 1 to 2 μB too high where those are about 2 μB or less. Plain r²SCAN also gives moments, small or large, to many metals that have no magnetic order."], "caution": "Some of these results are doubtful; see the notes after them.", "values": {"magnetic_order": "antiferromagnetic", "kind_of_order_is_decided_in_this_method": false, "net_moment_μB_per_formula_unit": 0.0, "site_moments_μB": {"Fe": [0.35, -0.35]}, "list_of_orders": [{"order": "the ground state's order (spins opposed in none of the Fe–Fe pairs at 2.75 Å and all at 3.48 Å)", "energy_meV_per_magnetic_atom": -2.1}, {"order": "spins opposed in all of the Fe–Fe pairs at 2.75 Å and all at 3.48 Å", "energy_meV_per_magnetic_atom": -1.1}, {"order": "no moments", "energy_meV_per_magnetic_atom": 0}]}, "structure": {"cell": {"a": 10.14, "b": 3.766, "c": 6.38, "beta": 128.71}, "sites": [["Sc", "4i", 0.441, 0, 0.7111], ["Fe", "4i", 0.2044, 0, 0.1009], ["Si", "4i", 0.1537, 0, 0.6996], ["C", "2a", 0, 0, 0]], "relaxed_in": "r²SCAN", "starting_structure": "a calculated one, made by putting other elements into a structure from the Materials Project or the Crystallography Open Database and relaxing it with the learned potential PET-OMat"}, "ground_state": {"method": "r²SCAN", "program": "dft", "energy_above_hull_meV_per_atom": 0}, "notes_on_the_results": {"notes": ["By their coarse meshes of k-points, the list's energies can be several meV off.", "The magnetic order is undecided, since the lowest states are too close to rank with confidence. The values are for one of them. Spins are parallel out to 2.75 Å, and opposed in all of the Fe–Fe pairs at 3.49 Å and in none at 3.77 Å. DFT often gives a metal weak moments that the real one lacks, so this one's may not be real.", "This is the lowest state found from 18 collinear starts. The list's distances and energies, per Fe, are from rougher runs with fewer k-points, on the structure relaxed from parallel spins. With the two compared states relaxed and with the full k-points, this state lies 2.9 meV per Fe below the state without moments."]}}